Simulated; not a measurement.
{"formula": "Nd2(C2O4)(HPO3)2·4H2O", "space_group": "P-1", "property": "band gap", "method": {"name": "HSE06, without phonons or spin–orbit coupling", "program": "our DFT code"}, "notes": ["Real 4f levels can lie within the gap, and absorb light below it.", "Coordinates of k are in the reciprocal axes of the conventional cell.", "The remaining notes are on the crystal's structure and ground state.", "Nd is calculated as trivalent, with its 4f electrons held in the core, so their moment and levels are left out. Its PAW file is pslibrary's, regenerated with an added f projector that was set by agreement with VASP."], "values": {"band_gap_eV": 5.62, "gap_type": "direct", "valence_top_at": "Γ", "conduction_bottom_at": "Γ", "least_direct_gap_eV": 5.62}, "structure": {"cell": {"a": 6.652, "b": 7.042, "c": 7.626, "alpha": 110.03, "beta": 94.66, "gamma": 90.2}, "sites": [["Nd", "2i", 0.1308, 0.2245, 0.4358], ["H", "2i", 0.1745, 0.5182, 0.8327], ["H", "2i", 0.2862, 0.332, 0.8677], ["H", "2i", 0.386, 0.7137, 0.3024], ["H", "2i", 0.5565, 0.16, 0.9382], ["H", "2i", 0.5316, 0.7623, 0.87], ["C", "2i", 0.0676, 0.9115, 0.0011], ["P", "2i", 0.3282, 0.7476, 0.4824], ["O", "2i", 0.0606, 0.7609, 0.8528], ["O", "2i", 0.1743, 0.9316, 0.1495], ["O", "2i", 0.1811, 0.5742, 0.4705], ["O", "2i", 0.2016, 0.9389, 0.5384], ["O", "2i", 0.2054, 0.3759, 0.7755], ["O", "2i", 0.4384, 0.221, 0.9987], ["O", "2i", 0.4811, 0.2357, 0.3895]], "relaxed_in": "r²SCAN", "starting_structure": "a measured one from the Crystallography Open Database"}, "ground_state": {"method": "r²SCAN", "program": "our DFT code", "energy_above_hull_meV_per_atom": 114, "band_gap_eV": 4.28, "magnetic_order_without_4f_moments": "none"}, "notes_on_the_results": {"notes": ["The conduction bands are as low at the zone-boundary point k = (0, 0.5, −0.5), to within 0.01 eV."], "on_the_method": {"known_error": "In our tests on crystals other than halides to which it gave 4 to 6 eV, HSE06 missed 14 measured band gaps by 0.4 eV on average, nearly always too narrow, and 28 edges of absorption by as much, either way."}}, "run_times": {"this_property": ["Our DFT code, HSE06 single point with band energies (30 atoms, 18 k-points, bands at 6 k-points): 2.1 min on 16 vCPUs (AMD EPYC)."]}}